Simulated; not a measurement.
{"fragment": "Al(iPr-amd)I", "formula": "AlC8H17N2I", "abbreviations": {"iPr-amd": "N,N'-diisopropylacetamidinate, C8H17N2"}, "face": "CoAl(110)", "about": "Part of a network of reactions for the thermal atomic layer deposition of CoAl on itself. The slab was cut from the crystal at rev-vdW-DF2's lattice (a = 2.839 Å), and is 6.2 Å thick, with its lowest 50% of atoms held and Al and Co outermost. It's the face that NiAl and RhAl have lowest in rev-vdW-DF2, and its surface energy is 5% above that of CoAl's own lowest, (210), at the middle of the film's range of chemical potentials. In rev-vdW-DF2's tests of this slab with Cl, CO and an adatom, a finer k-mesh than the energies' moved an energy of adsorption by up to 0.02 eV (0.8%), a wider cell (where the site was the same) by 0.006 eV (0.3%), and more held layers by 0.04 eV (1.9%), where the percentages are of those energies' mean size. The clean slab has no moment in rev-vdW-DF2, but r²SCAN+rVV10 has a magnetic state that is 41 meV an atom lower, which isn't used.", "method": "Plane-wave PAW DFT. rev-vdW-DF2 made the structures and vibrations, from starts that learned potentials proposed, and r²SCAN+rVV10, optB88-vdW and RPBE are single points on those structures. optB88-vdW is close kin to rev-vdW-DF2, so their agreement shows little, and RPBE has no dispersion, so it binds large fragments too weakly. A star marks what is adsorbed. Each fragment is alone in its cell on a clean face, where a film that grows is crowded and rough. Energies are electronic, with no zero-point energy unless they say so. The slab is Al56Co56, with its lowest 56 atoms held, in a cell of 1.60 nm² by 25 Å, with a dipole correction. Its k-mesh is 2×2 shifted for structures and 2×2 shifted for energies, which are extrapolated from a Gaussian smearing of 0.2 eV. Each energy had a search for lower electronic states. rev-vdW-DF2's also tested for a magnet, and the other methods have spin only where it found one. Free molecules and solids were relaxed in rev-vdW-DF2 too, in cells and meshes of their own, and each method has one cutoff for them and the slab. Atoms count as bonded within 1.22 times the sum of their covalent radii plus 0.1 Å, and hollows of different stacking aren't told apart. Wavenumbers are with the slab held still, so by the reduced mass the stretch of a bond to one of its atoms is too low, by up to about half where that atom is much the lighter.", "search": "The learned potential PET-MAD relaxed 112 starts, which were made by docking it at random sites. It then tried 96 changes to the lowest. Another learned potential relaxed 144 more starts. DFT relaxed 6 of the proposed structures.", "known_errors": ["Against 9 binding energies of H, O and small molecules on Ru, Rh and Ir, derived from measurements, the mean absolute error was 0.33 eV (29% of the mean size) in rev-vdW-DF2, 0.49 (43%) in r²SCAN+rVV10, 0.33 (29%) in optB88-vdW and 0.29 (25%) in RPBE. In rev-vdW-DF2, all of them were too strong. RPBE's error is mostly that of NH₃ and two alkanes, which it binds too weakly or not at all. In rev-vdW-DF2, 7 differences between them of over 0.2 eV (0.61 on average) were 25% off, and 100% had the right sign. So rev-vdW-DF2 missed our pass mark (0.2 eV and 25%, with differences under 50% off and 85% right in sign). Trends between faces are barely tested. No measured case had a halogen, a precursor or a large ligand, or was on Mo or a compound.", "In all 26 whole reactions that were checked against tabulated enthalpies (of metal halides, carbonyls and RuO₄), all four methods put the way from the gaseous precursor to the film too far uphill, by a mean 1.6 to 1.9 eV a molecule (47% to 57% of the mean size). Their spread doesn't show this error, and how it's shared among the steps is unknown.", "A random 75 early fragments were searched again, about three times as hard and from another seed. In rev-vdW-DF2 that found a state over 0.1 eV lower (3% of a mean formation energy) in 6 of them, by at most 0.8 eV. The larger ones among them had had about 50 to 65 starts on PET-MAD, where later ones have 112."], "first_starts_that_became_something_else_on_PET-MAD": {"Al(iPr-amd)* + I*": 31, "Al(CH3CH(CH3)NCCH3)(CH3CH(CH3)N)I*": 2, "Al(CH3CH(CH3)NC(CH2)NCH(CH3)CH3)* + H* + I*": 1}, "formation_energy_eV": {"reaction": "Al(solid) + 8 CH4(g) + 2 NH3(g) + HI(g) → Al(iPr-amd)I* + 11 H2(g)", "rev-vdW-DF2": 1.5, "r²SCAN+rVV10": 2.03, "optB88-vdW": 1.23, "RPBE": 4.87, "range": "3.64 eV, 151% of their mean size (0.80 eV without RPBE)", "signs": "agree"}, "in_rev-vdW-DF2": {"bonded": "Al to 2 Al and 2 Co; I to 2 Al and 2 Co", "bonds_to_the_slab_Å": {"Al1–Co(s)": [2.28, 2.62], "Al1–Al(s)": [2.86, 2.88], "I29–Co(s)": [2.6, 2.64], "I29–Al(s)": [3.02, 3.09]}, "own_bonds_Å": {"Al1–C6": 2.35, "C2–C6": 1.5, "Al1–N7": 1.92, "C6–N7": 1.34, "N7–C8": 1.46, "C8–C10": 1.53, "C8–C14": 1.53, "Al1–N18": 1.94, "C6–N18": 1.34, "N18–C19": 1.46, "C19–C21": 1.53, "C19–C25": 1.53}, "bader_charge_e": 0.6, "bader_charges_e": {"Al1": 1.88, "C2": 0.02, "C6": 0.97, "N7": -1.38, "C8": 0.37, "C10": 0.02, "C14": 0.02, "N18": -1.37, "C19": 0.39, "C21": 0.02, "C25": 0.02, "I29": -0.38}, "work_function_eV": {"clean": 5.01, "with_it": 3.88}, "d_band_centre_of_the_bonded_atoms_when_clean_eV": -0.72, "largest_move_of_a_slab_atom_Å": 0.19, "wavenumbers_cm-1": "26 33 34 43 54 60 74 81 83 87 107 116 118 151 180 196 218 230 240 241 270 278 292 377 405 413 430 467 504 536 566 667 789 821 865 898 901 911 920 924 1003 1011 1073 1106 1119 1120 1148 1157 1236 1293 1311 1334 1343 1347 1348 1353 1367 1368 1408 1423 1425 1429 1431 1438 1441 1446 1449 1449 1458 1493 2838 2915 2920 2928 2934 2939 2960 2985 2993 3002 3006 3006 3007 3010 3012 3012 3088", "structure_Å": "Al1 0.00 0.00 1.87; C2 -0.36 0.26 5.70; H3 0.63 0.27 6.19; H4 -0.91 1.15 6.01; H5 -0.90 -0.63 6.06; C6 -0.20 0.20 4.21; N7 -0.78 1.01 3.32; C8 -1.72 2.11 3.52; H9 -1.99 2.42 2.49; C10 -3.03 1.68 4.18; H11 -3.45 0.81 3.66; H12 -2.90 1.42 5.24; H13 -3.76 2.50 4.12; C14 -1.07 3.34 4.17; H15 -0.18 3.64 3.61; H16 -0.79 3.16 5.21; H17 -1.78 4.18 4.15; N18 0.56 -0.71 3.58; C19 1.29 -1.80 4.23; H20 1.20 -1.68 5.32; C21 2.77 -1.75 3.87; H22 3.22 -0.79 4.17; H23 2.91 -1.86 2.78; H24 3.32 -2.57 4.36; C25 0.67 -3.15 3.85; H26 1.18 -3.97 4.38; H27 -0.40 -3.19 4.09; H28 0.78 -3.33 2.77; I29 2.72 1.96 2.15; Al(s) 1.52 -1.47 -0.08; Al(s) -0.84 1.89 -0.10; Co(s) 1.50 1.03 0.00; Co(s) -0.80 -0.60 -0.17; Al(s) 3.88 0.14 -0.06; Al(s) 1.45 3.57 -0.06; Co(s) 3.78 2.64 -0.12"}, "doubts": ["Some of these results are doubtful; see the notes after them."], "notes_on_the_results": {"doubts": ["In DFT 3 of its 6 starts didn't stay whole, and the lowest of those became Al(iPr-amd)* + I*, so this minimum may be a high and short-lived one, whose energy is no guide to how strongly the face binds it."]}, "run_times": ["a search for a fragment's poses with the learned potential PET-MAD (141 atoms): 1,301 s on 16 vCPUs (AMD EPYC).", "relaxations with a learned potential, and not DFT (141 atoms): 56 s on one shared H100.", "rev-vdW-DF2 relaxation of a slab, 7 runs (112 to 141 atoms): 90 to 880 s each on 16 vCPUs (AMD EPYC, Intel Xeon).", "rev-vdW-DF2 single point on a slab, with a search for lower electronic states, 3 runs (112 to 141 atoms): 39 to 1,517 s each on 16 vCPUs (AMD EPYC, Intel Xeon).", "r²SCAN+rVV10 single point on a slab, with a search for lower electronic states, 2 runs (112 to 141 atoms): 162 to 229 s each on 16 vCPUs (AMD EPYC).", "optB88-vdW single point on a slab, with a search for lower electronic states, 2 runs (112 to 141 atoms): 59 to 64 s each on 16 vCPUs (AMD EPYC).", "RPBE single point on a slab, with a search for lower electronic states, 2 runs (112 to 141 atoms): 37 to 81 s each on 16 vCPUs (AMD EPYC, Intel Xeon).", "rev-vdW-DF2 force constants of an adsorbate by finite differences in the DFT code, 5 runs (141 atoms): 741 to 4,104 s each on 16 vCPUs (AMD EPYC, Intel Xeon)."]}